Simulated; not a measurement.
{"formula": "WSb2S", "space_group": "C2/m", "property": "Bader charges", "method": {"name": "r²SCAN, with Bader's analysis of the density", "program": "our DFT code", "known_error": "In our tests on over 100 crystals, our DFT code's and VASP's mean charges of an element differed by 0.01 e in the median, and by about 0.3 e at most, in perchlorates, where our DFT code's match a calculation with all the electrons."}, "notes": ["Sites are numbered by element in the order of the structure's list, and are given only where an element's atoms differ by 0.05 e or more.", "A Bader charge is not an oxidation state: in a salt it's usually smaller, and in an alloy it also counts how the atoms share the space.", "Our own script averages the atoms' charges, and gives any maximum of the density on a bond between two like atoms of a non-metal or metalloid to those atoms.", "Electrons between the atoms, as in an electride, count as an atom's unless the density has a maximum there.", "The values leave out spin–orbit coupling."], "structure": {"cell": {"a": 18.462, "b": 3.231, "c": 6.538, "beta": 94.05}, "sites": [["W", "4i", 0.2439, 0, 0.3318], ["Sb", "4i", 0.0224, 0, 0.7962], ["Sb", "4i", 0.1731, 0, 0.925], ["S", "4i", 0.3441, 0, 0.5869]], "relaxed_in": "r²SCAN", "starting_structure": "a calculated one from the Alexandria database"}, "values": {"mean_charges_e": {"W": 0.94, "Sb": -0.06, "S": -0.82}, "charges_of_unlike_sites_e": {"Sb1": 0.08, "Sb2": -0.21}, "mean_basin_volumes_Å3": {"W": 14.8, "Sb": 29.7, "S": 23.0}}, "ground_state": {"method": "r²SCAN", "program": "our DFT code", "energy_above_hull_meV_per_atom": 54, "magnetic_order": "none"}, "run_times": {"this_property": ["Our DFT code, r²SCAN single point with Bader charges (8 atoms, 480 k-points): 12 s on 16 vCPUs (AMD EPYC)."]}}